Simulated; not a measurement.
{"formula": "AgCuGa2Te2Se2", "space_group": "C2", "property": "quasiparticle band gap", "method": {"name": "G₀W₀ from r²SCAN with the DFT code's correction for the incomplete basis, without phonons or spin–orbit coupling, but for the values that name the coupling", "program": "The DFT code, with the basis correction from", "known_error": "In our tests on 40 compounds of Cu, G₀W₀ from r²SCAN with the basis correction and the self-energy's diagonal alone missed 26 measured band gaps by 0.3 eV on average (by 14% in the median) and by 0.8 at worst, and was too wide in 6 and too narrow in 20. It lay from 0.19 eV below to 0.78 eV above the 14 measured optical gaps, which excitons can lower, and differed from them by 7% in the median. Spin–orbit coupling was included in those tests."}, "notes": ["For the gap with spin–orbit coupling, each band edge is moved as the coupling moves it in r²SCAN."], "structure": {"cell": {"a": 8.38, "b": 11.56, "c": 5.911, "beta": 134.21}, "sites": [["Ag", "2a", 0, 0, 0], ["Cu", "2b", 0, 0.7792, 0.5], ["Ga", "2a", 0, 0.5096, 0], ["Ga", "2b", 0, 0.2717, 0.5], ["Te", "4c", 0.2378, 0.6477, 0.9853], ["Se", "4c", 0.2315, 0.3855, 0.466]], "relaxed_in": "r²SCAN+rVV10", "starting_structure": "a calculated one from the Materials Project"}, "values": {"band_gap_eV": 1.29, "gap_type": "direct", "valence_top_at": "Γ", "conduction_bottom_at": "Γ", "least_direct_gap_eV": 1.29, "numerical_error_eV": 0.26, "quasiparticle_weight_at_valence_top": 0.73, "quasiparticle_weight_at_conduction_bottom": 0.77, "gap_between_the_same_states_in_r²SCAN_eV": 0.63, "gap_between_the_same_states_with_bare_exchange_eV": 7.3, "band_gap_with_spin_orbit_eV": 1.16, "least_direct_gap_with_spin_orbit_eV": 1.16}, "ground_state": {"method": "r²SCAN+rVV10", "program": "dft", "energy_above_hull_meV_per_atom": 34, "band_gap_eV": 0.6, "band_gap_with_spin_orbit_eV": 0.48, "magnetic_order": "none"}, "notes_on_the_results": {"notes": ["G₀W₀ starts from r²SCAN without rVV10, whose gap on this structure is 0.63 eV.", "On 64 k-points, with the screening and the empty bands cut off at 100 eV, G₀W₀'s gap is an unconverged 0.99 eV between the final edge states. Extrapolating the mesh, from 32 and 64 points, changes that by +0.06 eV. The DFT code's own correction for the incomplete basis, taken from two further runs on that finer mesh, one without it and one with it and with the program's own choice of bands and screening cutoff, changes it by +0.23 eV. The numerical error is about ±0.26 eV, mostly from the basis. The basis's share of that error isn't measured for this crystal, but is taken as 40% of the correction, and at least 0.25 eV.", "The compact d levels of Ag and Cu converge very slowly with the basis in GW, so where they form a band edge, the gap rests on the DFT code's correction for that basis, and may be off by a few tenths of an eV.", "As is usual, this G₀W₀ takes only the self-energy's diagonal, and linearises the quasiparticle equation. The weights Z are from the runs without the basis correction.", "The DFT code gives the quasiparticle levels and their correction for the basis, and our own scripts extrapolate them in k-points and interpolate them onto a denser mesh of k-points."]}, "run_times": {"this_property": ["G₀W₀@r²SCAN quasiparticle energies with their ground state, 2 runs (8 atoms, 530 bands, 100 eV screening cutoff): 24 s (32 k-points) and 60 s (4×4×4 k-mesh) on 16 vCPUs (AMD EPYC).", "r²SCAN+rVV10 single point with band energies, 2 runs (8 atoms, 120 k-points): 16 s (bands at 1 k-point) and 21 s (bands at 22 k-points) on 4 vCPUs (AMD EPYC).", "G₀W₀@r²SCAN quasiparticle energies without the basis correction, with their ground state (8 atoms, 4×4×4 k-mesh, 530 bands, 100 eV screening cutoff): 3.1 min on 4 vCPUs (Intel Xeon).", "G₀W₀@r²SCAN quasiparticle energies with the basis correction, with their ground state (8 atoms, 4×4×4 k-mesh, 340 bands, 100 eV screening cutoff): 2.5 min on 4 vCPUs (Intel Xeon).", "r²SCAN single point, 2 runs (8 atoms): 11 s (48 k-points) and 45 s (200 k-points) on 4 vCPUs (Intel Xeon).", "r²SCAN single point with band energies, 2 runs (8 atoms, 120 k-points): 23 s (bands at 5 k-points) and 39 s (bands at 180 k-points) on 4 vCPUs.", "r²SCAN+SOC single point with band energies (8 atoms, 75 k-points, with a search for the band edges over many further k-points): 23 s on 16 vCPUs (AMD EPYC).", "r²SCAN single point with band energies (8 atoms, 120 k-points, bands at 1 k-point): 17 s on 4 vCPUs (AMD EPYC).", "Together these used 63 vCPU-minutes."]}}